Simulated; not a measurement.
{"formula": "K4Nb6O17", "space_group": "Pnma", "property": "relaxed structure and ground state", "method": {"name": "vdW-DF3-opt2", "program": "VASP 6.6.1", "in_general": "The crystal is relaxed with density functional theory in VASP, a plane-wave PAW code, using vdW-DF3-opt2, a nonlocal van der Waals functional, with spin. DFT starts from a learned potential's guess (PET-MAD or PET-OMat) where that lies near the starting structure, and from the starting structure too where the guess goes far. A few collinear magnetic orders are tried wherever a moment survives, and the relaxation keeps the starting symmetry unless such an order lowers it. All this is at 0 K, for perfectly ordered crystals, without zero-point energy, spin–orbit coupling or a Hubbard U. VASP gives the energies, forces and stresses, and our own optimiser moves the atoms and the cell, with the stress corrected for the finite cutoff."}, "values": {"volume_Å3_per_atom": 15.49, "density_g_per_cm3": 3.91, "formation_energy_eV_per_atom": -2.759, "band_gap_eV": 2.86, "least_direct_gap_eV": 2.86, "magnetic_order": "none"}, "structure": {"cell": {"a": 32.9, "b": 7.843, "c": 6.482}, "sites": [["K", "4c", 0.0198, 0.25, 0.2188], ["K", "4c", 0.0848, 0.25, 0.6643], ["K", "4c", 0.2171, 0.25, 0.3496], ["K", "4c", 0.2807, 0.25, 0.847], ["Nb", "4c", 0.4049, 0.25, 0.3585], ["Nb", "4c", 0.4521, 0.25, 0.8146], ["Nb", "8d", 0.1257, 0.0067, 0.235], ["Nb", "8d", 0.1753, 0.0022, 0.7923], ["O", "4c", 0.0049, 0.25, 0.6268], ["O", "4c", 0.12, 0.25, 0.2119], ["O", "4c", 0.1701, 0.25, 0.7758], ["O", "4c", 0.342, 0.25, 0.2839], ["O", "4c", 0.3807, 0.25, 0.6952], ["O", "4c", 0.4293, 0.25, 0.1047], ["O", "4c", 0.4552, 0.25, 0.5102], ["O", "8d", 0.0673, 0.5113, 0.3064], ["O", "8d", 0.1086, 0.5113, 0.9105], ["O", "8d", 0.1486, 0.0033, 0.4975], ["O", "8d", 0.1798, 0.5033, 0.0922], ["O", "8d", 0.2265, 0.5245, 0.7058]], "relaxed_in": "vdW-DF3-opt2", "starting_structure": "a measured one from the Crystallography Open Database", "before_relaxation": {"space_group": "Pna2_1", "cell": {"a": 33.21, "b": 6.46, "c": 7.83}, "sites": [["K", "4a", 0.0214, 0.2052, 0], ["K", "4a", 0.0819, 0.6661, 0.0043], ["K", "4a", 0.2177, 0.3547, 0.0033], ["K", "4a", 0.2209, 0.3489, 0.5058], ["Nb", "4a", 0.0499, 0.3198, 0.4928], ["Nb", "4a", 0.0954, 0.8631, 0.4925], ["Nb", "4a", 0.1252, 0.2442, 0.7553], ["Nb", "4a", 0.1272, 0.2325, 0.2395], ["Nb", "4a", 0.1741, 0.7941, 0.2464], ["Nb", "4a", 0.1741, 0.7983, 0.7542], ["O", "4a", 0.004, 0.6252, 0.9784], ["O", "4a", 0.0426, 0.017, 0.5188], ["O", "4a", 0.0683, 0.29, 0.24], ["O", "4a", 0.068, 0.3289, 0.7314], ["O", "4a", 0.0737, 0.6126, 0.4762], ["O", "4a", 0.1026, 0.9271, 0.2657], ["O", "4a", 0.1099, 0.9082, 0.7353], ["O", "4a", 0.1169, 0.2186, 0.9975], ["O", "4a", 0.1209, 0.1888, 0.4943], ["O", "4a", 0.1445, 0.5024, 0.7411], ["O", "4a", 0.1536, 0.4838, 0.2353], ["O", "4a", 0.1561, 0.777, 0.5152], ["O", "4a", 0.1676, 0.7673, 0.0042], ["O", "4a", 0.1783, 0.0952, 0.7489], ["O", "4a", 0.1902, 0.0843, 0.2451], ["O", "4a", 0.2219, 0.7217, 0.7111], ["O", "4a", 0.2279, 0.7214, 0.268]]}}, "measured": ["The calculation began from the structure of COD 1001842 (Gasperin and Bihan, Journal of Solid State Chemistry, 1982, doi:10.1016/0022-4596(82)90251-1)."], "notes_on_the_results": {"notes": ["Relaxed K₄Nb₆O₁₇: space group Pnma, 108 atoms in the primitive cell, 15.49 Å³ per atom, 3.91 g/cm³", "The crystal began in space group Pna2_1 with 108 atoms in the primitive cell, and ended within 0.03 Å of this higher symmetry.", "Neighbours: K1 has 5 O (4 at 2.59 to 2.69 and 1 at 3.19 Å) [1 more O at 3.30 Å]. K2 has 9 O at 2.64 to 3.15 Å [1 more O at 3.73 Å]. K3 has 9 O at 2.73 to 3.17 Å [1 more O at 3.32 Å]. K4 has 8 O at 2.86 to 3.21 Å [2 more O at 3.43 to 3.48 Å]. Nb1 and Nb3 have 6 O at 1.83 to 2.32 Å [NbO₆ octahedron, uneven bonds, angles 76 to 105°]. Nb2 has 6 O (5 at 1.78 to 2.02 and 1 at 2.47 Å) [NbO₆ octahedron, uneven bonds, angles 72 to 109°]. Nb4 has 6 O at 1.79 to 2.33 Å [NbO₆ octahedron, uneven bonds, angles 73 to 104°]. O1 has 1 Nb at 1.78 Å and 2 K at 2.64 and 2.69 Å. O2 and O6 have 2 Nb at 1.83 to 2.02 Å (166 to 176° apart) and 1 K at 3.15 to 3.19 Å. O3 has 2 Nb at 1.95 Å (168° apart) and 2 K at 2.90 and 3.17 Å. O4 has 3 Nb (2 at 2.06 and 1 at 2.13 Å). O5 has 4 Nb (2 at 2.04, 1 at 2.32 and 1 at 2.47 Å, the nearest two 161° apart). O7 has 2 Nb at 1.92 and 1.98 Å (118° apart) and 1 K at 2.59 Å. O8 has 2 Nb at 1.98 Å (113° apart) and 2 K at 2.64 and 3.15 Å. O9 has 3 Nb (1 at 1.95, 1 at 2.18 and 1 at 2.33 Å) and 1 K at 2.71 Å. O10 has 2 Nb at 1.86 and 2.10 Å (179° apart) and 3 K (1 at 3.05, 1 at 3.12 and 1 at 3.21 Å). O11 has 2 Nb at 1.95 and 2.01 Å (113° apart) and 2 K at 2.86 and 2.87 Å. O12 has 1 Nb at 1.79 Å and 4 K at 2.73 to 3.17 Å. The shortest Nb–Nb distance is 3.30 Å, K–K 3.59 Å and K–Nb 3.63 Å.", "DFT ends in this structure both from the starting structure and from a learned potential's guess.", "Formation energy: −2.759 eV per atom, from bcc K (space group Im-3m), bcc Nb (space group Im-3m) and O₂ molecules.", "Magnetism: no moments survive from a start with parallel spins.", "Band gap (vdW-DF3-opt2): 2.86 eV, direct, at Γ. The valence bands are as high at a point near k = (0, 0, 0.2), to within 0.01 eV. Here k is in the reciprocal axes of the conventional cell."]}, "run_times": {"this_calculation": ["The learned potential PET-MAD, first guess at the structure, which DFT may not use (108 atoms): 39 s on 4 vCPUs (AMD EPYC).", "VASP, vdW-DF3-opt2 single point, 2 runs (108 atoms, 9 k-points, spin-polarised, light settings): 62 to 76 min each on 32 vCPUs (Intel Xeon).", "The learned potential PET-OMat, finite-difference Hessian to precondition DFT's relaxation, 3 runs (108 atoms): 53 to 56 s each on 4 vCPUs (AMD EPYC), summing to 2.7 min.", "VASP, vdW-DF3-opt2 relaxation, 3 runs (108 atoms): from 4.6 h (18 k-points, 3 steps) to 8.4 h (9 k-points, 11 steps) on 32 vCPUs (Intel Xeon), summing to 21 h.", "VASP, vdW-DF3-opt2 single point with band energies (108 atoms, 12 k-points, bands at 52 k-points): 7.3 h on 32 vCPUs (AMD EPYC).", "Together these used 990 vCPU-hours."]}}